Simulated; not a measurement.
{"step": "Pt(CH3)2(CO)2* → Pt(CH2)(CH3)(CO)2* + H*", "covered_by": "Cl*, 9 in the cell, or 5.7 a nm²", "face": "PtSi(011)", "about": "Part of a network of reactions for the thermal atomic layer deposition of PtSi on itself. The slab was cut from the crystal at rev-vdW-DF2's lattice (a = 5.657, b = 3.626, c = 5.967 Å), and is 8.2 Å thick, with its lowest 50% of atoms held and Si outermost. In rev-vdW-DF2 it had the lowest surface energy of 37 endings of 9 low-index faces that aren't polar, each in its smallest cell, at chemical potentials midway between those of the film's equilibria with its two neighbouring solids. In rev-vdW-DF2's tests of this slab with Cl, CO and an adatom, a finer k-mesh than the energies' moved an energy of adsorption by up to 0.02 eV (1.4%), and more held layers by 0.11 eV (9.7%), where the percentages are of those energies' mean size.", "method": "Plane-wave PAW DFT in our DFT code. rev-vdW-DF2 made the structures and vibrations, from starts that learned potentials proposed, and r²SCAN+rVV10, optB88-vdW and RPBE are single points on those structures. optB88-vdW is close kin to rev-vdW-DF2, so their agreement shows little. RPBE has no dispersion, so it binds large fragments too weakly, to the slab and to each other. A star marks what is adsorbed. Energies are electronic, with no zero-point energy unless they say so. PET-MAD ran with D3 dispersion. The slab is Pt48Si48, with its lowest 48 atoms held, in a cell of 1.58 nm² by 27.5 Å, with a dipole correction. Its k-mesh is 2×2 shifted for structures and 2×2 shifted for energies, which are extrapolated from a Gaussian smearing of 0.2 eV. Each energy had a search for lower electronic states. rev-vdW-DF2's also tested for a magnet, and the other methods have spin only where it found one. In a bond or a structure the slab's atoms are marked (s) and the layer's (l), and z is from the slab's highest atom under the layer alone. Atoms count as bonded within 1.22 times the sum of their covalent radii plus 0.1 Å, and hollows of different stacking aren't told apart. Wavenumbers are with the slab held still, so by the reduced mass the stretch of a bond to one of its atoms is too low, by up to about half where that atom is much the lighter. The layer is held still too, so the stretch of a heavy atom's bond to one of its light atoms can be several times too low. The layer's copies are spectators, and whatever the equation names is added to them. Every structure has that same count, which stay whole on the slab but are arranged anew, and its energy is taken against the layer alone, as its own search arranged it, which needn't be the lowest way. What is added can squeeze the spectators into the rest of a small cell, which can cost more than on a wide face at this coverage. Only a metal atom that is added, bare or in a complex, may bond to spectators, and not if one of its ligands is their like. Any other bond to one counts as another species, and so as another step. Whether such a layer would form, or last at a process's temperature, isn't tested here. Each reactant and product is at its lowest found, in a cell of its own with the whole layer. But Pt(CH3)2(CO)2* was sought by landing the free molecule, so a lower form may lie behind a barrier. A path may pass through such a form, and the values still count from the given one.", "the_layer_alone_in_rev-vdW-DF2": {"copies_by_their_bonds": {"Cl to 1 Si": 8, "Cl to 1 Pt and 1 Si": 1}}, "search": "The learned potential PET-MAD began 18 scans and 40 guesses with the bonds half made, tried tops in 112 further arrangements of the spectators, and refined the lowest. DFT tried 3 of its lowest paths, and a lower one may exist. Moves between sites, of the spectators too, are taken to be faster than the step.", "known_errors": ["Against 15 barriers of small molecules on Ru, Rh, Ir and NiAl, derived from measurements (three are those of functionals that match molecular beams, one of them RPBE), the mean absolute error was 0.41 eV (46% of the mean size) in rev-vdW-DF2, 0.50 (55%) in r²SCAN+rVV10, 0.35 (39%) in optB88-vdW and 0.16 (18%) in RPBE. On average rev-vdW-DF2 put the 7 from the gas 0.56 eV (77%) too low, the 5 splittings on the surface 0.29 eV (31%) too low and the 3 recombinations 0.28 eV (22%) too high. In rev-vdW-DF2, 29 differences between them of over 0.2 eV (0.87 on average) were 58% off, and 86% had the right sign. So rev-vdW-DF2 missed our pass mark (0.2 eV and 25%, with differences under 50% off and 85% right in sign). RPBE met it. Trends between faces are barely tested. No measured case had a halogen, a precursor or a large ligand, or was on Mo or a silicide.", "In all 26 whole reactions that were checked against tabulated enthalpies (of metal halides, carbonyls and RuO₄), all four methods put the way from the gaseous precursor to the film too far uphill, by a mean 1.6 to 1.9 eV a molecule (47% to 57% of the mean size). Their spread doesn't show this error, and how it's shared among the steps is unknown.", "That check is of clean faces. Among spectators only two values were checked, water's binding among O on Ru and CO's barrier to burning among O on Rh (with 0.44 of a layer, against the measured 0.5), and the mean absolute error was 0.18 eV (20% of the mean size) in rev-vdW-DF2, 0.33 (37%) in r²SCAN+rVV10, 0.18 (21%) in optB88-vdW and 0.27 (30%) in RPBE. These are too few for a pass.", "A lower arrangement may exist. A fragment that is no step's reactant has seldom had such a start.", "Of 161 random states and tops on covered faces, a search twice as long from another seed found one lower by over 0.1 eV for 29 (18%), by 1.12 eV at most, and only a higher one for 25. It found one for 1 of the 2 that had none.", "In 14 random cases with no spin in the narrower cells, VASP's r²SCAN+rVV10 gave the saddles' heights over their two ends within 0.008 eV of this program's on average (1.0% of their mean size), and 0.04 eV at worst."], "outcome": "The top is a saddle that was converged on DFT's forces, with a negative curvature along its mode. DFT relaxations from its two sides gave the structures before and after it. Those could stop at 0.05 eV/Å, so either may be a shelf and no true minimum.", "top_above_the_reactants_eV": {"covered": {"rev-vdW-DF2": 1.65, "r²SCAN+rVV10": 1.69, "optB88-vdW": 1.66, "RPBE": 2.57, "range": "0.92 eV, 49% of their mean size (0.04 eV without RPBE)"}, "clean": {"rev-vdW-DF2": 0.66, "r²SCAN+rVV10": 0.6, "optB88-vdW": 0.75, "RPBE": 0.82}}, "top_above_the_free_molecule_eV": {"covered": {"rev-vdW-DF2": 1.27, "r²SCAN+rVV10": 1.24, "optB88-vdW": 1.12, "RPBE": 2.79, "range": "1.67 eV, 104% of their mean size (0.15 eV without RPBE)", "signs": "agree"}, "clean": {"rev-vdW-DF2": -0.69, "r²SCAN+rVV10": -1.03, "optB88-vdW": -0.68, "RPBE": 0.62}}, "rise_of_the_top_from_the_clean_face_eV": {"rev-vdW-DF2": 1.95, "r²SCAN+rVV10": 2.27, "optB88-vdW": 1.8, "RPBE": 2.17, "range": "0.47 eV, 23% of their mean size (0.47 eV without RPBE)", "signs": "agree"}, "rates": {"about": "By transition-state theory, at kT/h over the highest in free energy of the top and the two sides, with no tunnelling, diffusion or count of equivalent paths. Where two fragments meet, a constant is per site, and is to be multiplied by both coverages. The adsorbate's atoms vibrate harmonically on a rigid slab, with imaginary modes and those under 50 cm⁻¹ raised to that, which understates the entropy of what is loosely bound. They leave out the layer's own vibrations and the entropy of its arrangements. The products apart have no energy here, so no rise to them is counted.", "°C": [200, 300, 400], "forward": {"rev-vdW-DF2_zero_point_change_to_the_top_eV": -0.16, "rev-vdW-DF2_prefactor_over_the_top_at_300_°C_per_s": "2.2e+11", "log10_rate_constant_per_s": {"rev-vdW-DF2": [-4.5, -1.7, 0.2], "r²SCAN+rVV10": [-5.0, -2.1, -0.1], "optB88-vdW": [-4.6, -1.8, 0.2], "RPBE": [-14.3, -9.8, -6.7], "range": [9.8, 8.1, 6.9], "range_without_RPBE": [0.5, 0.4, 0.3]}}, "from_the_gas": {"about": "Of an ideal gas that is trapped at every collision, and then either leaves or takes this step, on 15 sites a nm². It assumes a free way to where the path begins, which may be a ready hole in the layer, so the real chance may be orders of magnitude lower.", "collisions_per_site_and_s_at_10_Pa": [4800.0, 4400.0, 4000.0], "log10_chance_per_collision_if_the_way_in_is_free": {"rev-vdW-DF2": [-18.1, -15.8, -14.2], "r²SCAN+rVV10": [-17.8, -15.6, -14.0], "optB88-vdW": [-16.5, -14.5, -13.1], "RPBE": [-34.3, -29.2, -25.6], "range": [17.8, 14.7, 12.5], "range_without_RPBE": [1.6, 1.3, 1.1]}}}, "in_rev-vdW-DF2": {"apart": {"Pt(CH3)2(CO)2*": "it lies clear of the slab"}, "along_the_path": {"before": {"eV_against_the_top_on_the_structures_mesh": -0.19, "parting_C6–H9_Å": 1.12, "bonded": "C to 1 Si"}, "top": {"eV_against_the_top_on_the_structures_mesh": 0.0, "parting_C6–H9_Å": 1.31, "bonded": "C to 1 Si"}, "after": {"eV_against_the_top_on_the_structures_mesh": -0.87, "parting_C6–H9_Å": 2.48, "bonded": "C to 1 Si; H to 1 Pt"}}, "at_the_top": {"bonds_to_the_slab_Å": {"C6–Si(s)": [1.93]}, "own_bonds_Å": {"Pt1–C2": 2.1, "Pt1–C6": 2.28, "C6–H9": 1.31, "Pt1–C10": 1.98, "C10–O11": 1.14, "Pt1–C12": 1.87, "C12–O13": 1.15}, "bader_charge_e": -0.19, "bader_charges_e": {"Pt1": 0.52, "C2": -0.17, "C6": -0.93, "C10": 1.05, "O11": -1.08, "C12": 1.09, "O13": -1.07}, "work_function_eV": {"the_layer_alone": 5.52, "with_it": 4.79}, "wavenumbers_cm-1": "606i 23 27 49 60 69 81 96 127 146 170 248 357 368 410 411 433 466 487 493 532 590 703 772 791 860 1180 1212 1252 1303 1409 1428 2058 2097 2900 2948 3036 3037 3056", "to_the_nearest_spectators_Å": ["H7–Cl(l) 2.69", "H4–Cl(l) 2.82", "O11–Cl(l) 3.14"], "structure_Å": "Pt1 0.00 0.00 3.18; C2 1.20 1.53 3.98; H3 0.54 2.39 4.17; H4 1.95 1.79 3.22; H5 1.71 1.27 4.91; C6 -0.32 1.44 1.44; H7 0.13 2.31 1.93; H8 -1.38 1.27 1.69; H9 -0.77 2.19 0.46; C10 -1.27 -1.38 2.53; O11 -2.04 -2.21 2.44; C12 0.44 -0.94 4.74; O13 0.78 -1.47 5.69; Si(s) 0.68 0.53 0.06; Cl(l) 0.74 4.92 1.75; Cl(l) 4.15 2.49 1.60; Cl(l) -4.48 -0.42 1.64"}}, "notes": ["Pt(CH3)2(CO)2* is bound differently on the clean face (Pt to 1 Si; C to 1 Si), so the two faces' values are of unlike states.", "In RPBE the reactant lies above the free molecule at this structure, so barriers and rates from that state mean little there."], "doubts": ["Some of these results are doubtful; see the notes after them."], "notes_on_the_results": {"doubts": ["Pt(CH3)2(CO)2*, with the layer, moves an atom of the slab by about 0.76 Å, so it doesn't simply lie on the face as that was cut.", "On PET-MAD 23 of 112 starts of Pt(CH3)2(CO)2* on the clean face broke up, so it may split as it lands. Its state is only the lowest that stayed whole.", "The top, with the layer, moves an atom of the slab by about 0.94 Å, so it doesn't simply lie on the face as that was cut."]}, "run_times": ["a search for a fragment's layers with the learned potential PET-MAD (120 atoms): 2,849 s on 16 vCPUs (AMD EPYC).", "anneals by molecular dynamics, and relaxations with a learned potential, and not DFT (105 atoms): 107 s on one shared H100.", "relaxations with a learned potential, and not DFT (105 atoms): 1 s on one shared H100.", "rev-vdW-DF2 relaxation of a slab in our DFT code, 3 runs (105 atoms): 108 to 308 s each on 16 vCPUs (AMD EPYC, Intel Xeon).", "rev-vdW-DF2 single point on a slab in our DFT code, with a search for lower electronic states, 4 runs (105 to 118 atoms): 89 to 600 s each on 16 vCPUs (AMD EPYC, Intel Xeon).", "a search for a fragment's poses with the learned potential PET-MAD (109 atoms): 2,418 s on 16 vCPUs (Intel Xeon).", "a search for a step's saddles with the learned potential PET-MAD, 2 runs (109 to 118 atoms): 921 to 3,106 s each on 16 vCPUs (AMD EPYC, Intel Xeon).", "a search for a fragment's poses among spectators with the learned potential PET-MAD (118 atoms): 2,182 s on 16 vCPUs (Intel Xeon).", "rev-vdW-DF2 search for a saddle and its ends in our DFT code, with the learned potential PET-MAD choosing the steps (118 atoms): 3,063 s on 16 vCPUs (Intel Xeon).", "r²SCAN+rVV10 single point on a slab in our DFT code, with a search for lower electronic states, 2 runs (105 to 118 atoms): 147 to 302 s each on 16 vCPUs (AMD EPYC, Intel Xeon).", "optB88-vdW single point on a slab in our DFT code, with a search for lower electronic states, 2 runs (105 to 118 atoms): 31 to 94 s each on 16 vCPUs (AMD EPYC, Intel Xeon).", "RPBE single point on a slab in our DFT code, with a search for lower electronic states, 2 runs (105 to 118 atoms): 33 to 63 s each on 16 vCPUs (AMD EPYC, Intel Xeon).", "rev-vdW-DF2 force constants of an adsorbate by finite differences in our DFT code, 3 runs (118 atoms): 936 to 1,439 s each on 16 vCPUs (Intel Xeon)."]}